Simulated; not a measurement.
{"formula": "BiTeI", "space_group": "P3m1", "property": "large polarons", "method": {"name": "r²SCAN+rVV10, by Fröhlich's model and Feynman's solution of it, from the band masses, the Born charges and the vibrations at Γ, with the response to a field in r²SCAN", "program": "dft", "known_error": "In our tests on six simple semiconductors and halides, the electrons' coupling lay within 20% of the value that follows from measurements in five (listed by Devreese, arXiv:cond-mat/0004497) and was half of it in CuCl (whose measured phonon we took from memory), and holes, edges of d or f bands and compounds of Pb, Bi or Po weren't tested."}, "notes": ["Spin–orbit coupling is left out. Where an edge is made of the levels of Bi or Te or I, other than s levels, it can change that carrier's mass severalfold, and the other values change with the mass.", "Masses are in electron masses, at the polar phonons' energy from each band edge, and α is the Fröhlich coupling. The model leaves out short-range forces, which can trap a carrier whatever its α.", "Here k is in the reciprocal vectors of the cell that is given.", "The remaining notes are on the crystal's structure and ground state.", "The ground state's two gaps alone don't show whether spin–orbit coupling has inverted the bands.", "Without spin–orbit coupling, the gap in r²SCAN+rVV10 of a compound of Pb, Bi or Po can be far wider than the real one, as it is in PbTe and Bi₂Te₃.", "With spin–orbit coupling a gap in r²SCAN+rVV10 is usually too narrow, unless the bands are inverted, so it needn't be nearer the real one than the gap without."], "caution": "Some of these results are doubtful; see the notes after them.", "structure": {"cell": {"a": 4.357, "c": 7.012}, "sites": [["Bi", "1a", 0, 0, 0], ["Te", "1b", "1/3", "2/3", 0.2426], ["I", "1c", "2/3", "1/3", 0.7005]], "relaxed_in": "r²SCAN+rVV10", "starting_structure": "a calculated one from the Materials Project"}, "values": {"electron_frohlich_coupling": 0.999, "electron_polaron_binding_meV": 13, "electron_polaron_mass_m_e": 0.41, "hole_frohlich_coupling": 1.72, "hole_polaron_binding_meV": 24, "hole_polaron_mass_m_e": 1.2, "mean_longitudinal_polar_phonon_meV": 13}, "ground_state": {"method": "r²SCAN+rVV10", "program": "dft", "energy_above_hull_meV_per_atom": 0, "magnetic_order": "none"}, "notes_on_the_results": {"notes": ["ε∞ is 10.47 and ε₀ is 25.7, and 1/ε∞ − 1/ε₀, as a mean over directions, is 0.0531. The longitudinal polar modes that screen most lie between 10 and 17 meV.", "Electrons, at A: the conductivity mass is 0.33, and α uses ⟨√m⟩² = 0.35. Summed over the polar modes, α is 1.00, and with a mean phonon of 13 meV the length √(ħ/2mω) is 28.6 Å. The polaron is bound by 13.5 meV, and its mass is 0.41. With the band's anisotropy, the coupling adds to the polaron's mass, to first order, as α = 1.10 would in a round band. By direction and band, the masses run from about 0.25 to 0.77 or more, so one mass stands for them only roughly.", "Holes, at a point near k = (0.04, 0.02, 0.49): the conductivity mass is 0.78, and α uses ⟨√m⟩² = 1.0. Summed over the polar modes, α is 1.72, and with a mean phonon of 13 meV the length √(ħ/2mω) is 16.7 Å. The polaron is bound by 23.6 meV, and its mass is 1.2. With the band's anisotropy, the coupling adds to the polaron's mass, to first order, as α = 2.12 would in a round band. By direction and band, the masses run from about 0.44 to 3.7 or more, so one mass stands for them only roughly.", "Each band within 0.12 eV of an edge is calculated out to 0.4 Å⁻¹ from it, and interpolated smoothly between the calculated directions. The conductivity mass is from the carriers' mean squared speed in those bands, by Boltzmann's weights. Their kT is set to two fifths of the phonons' energy, so that a parabolic band's current would be carried at that energy.", "For the coupling and the range of masses, a band is taken as a parabola in each direction, which understates α and the polaron's mass where it flattens further out. Where it doesn't reach the phonons' energy, the parabola is fitted where it comes nearest to that, and is rough. In the coupling, a split-off band counts by its Boltzmann factor at 300 K, or is left out if it's over 0.04 eV away and flat in some direction. A polaron's mass is the conductivity mass times the factor that Feynman's whole solution gives for the ellipsoid that best fits its band.", "With so narrow a calculated gap, ε∞ and a light band's mass can be far off, and the polarons' values with them.", "Spin–orbit coupling more than halves the gap in r²SCAN+rVV10, so these values, which leave it out, may be far off."]}, "run_times": {"this_property": ["r²SCAN+rVV10 finite-difference Γ-point phonons with their ground state (3 atoms, 144 k-points): 51 s on 4 vCPUs (Intel Xeon Platinum 8259CL).", "r²SCAN DFPT permittivity and Born charges with their ground state (3 atoms, 144 k-points, 486-point k-mesh for the density and further k-points of its own for the field's response): 49 s on 4 vCPUs (AMD EPYC).", "r²SCAN+rVV10 single point with band energies, 3 runs (3 atoms, 108 k-points): from 6 s (bands at 1 k-point) to 16 s (bands at 393 k-points) on 4 vCPUs (AMD EPYC), summing to 29 s.", "r²SCAN+rVV10 single point with band energies (3 atoms, 108 k-points, bands at 393 k-points): 30 s on 4 vCPUs (Intel Xeon).", "Together these used 11 vCPU-minutes."]}}